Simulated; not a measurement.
{"formula": "La3Au8Ga3", "space_group": "C2/m", "property": "Mössbauer parameters", "of": {"nucleus": "197Au"}, "method": {"name": "r²SCAN", "program": "dft", "known_error": "Those of linear gold(I) were 11 to 38% too small, and those of square-planar gold(III) up to 1.9 mm/s off, most of all where the measured one is near zero."}, "notes": ["Spin–orbit coupling is left out, which can move the gradients at and beside Au. In our tests it moved some heavy elements' by next to nothing, and Bi's in Bi₂Se₃ by over half.", "Where the asymmetry is near 1, the signs and Vzz's axis say little.", "The line was fitted to shifts from −1.47 to +2.45 mm/s, so one outside that range may be further off."], "structure": {"cell": {"a": 16.555, "b": 4.644, "c": 9.136, "beta": 122.53}, "sites": [["La", "2a", 0, 0, 0], ["La", "4i", 0.2955, 0, 0.2774], ["Au", "4i", 0.1254, 0, 0.8372], ["Au", "4i", 0.1409, 0, 0.4263], ["Au", "4i", 0.3521, 0, 0.9698], ["Au", "4i", 0.4916, 0, 0.6692], ["Ga", "2c", 0, 0, 0.5], ["Ga", "4i", 0.3318, 0, 0.6738]], "relaxed_in": "r²SCAN", "starting_structure": "a calculated one from the Alexandria database"}, "values": {"sites": {"Au1": {"isomer_shift_mm_per_s": null, "quadrupole_splitting_mm_per_s": 2.99, "Vzz_1e21_V_per_m2": 28.0, "asymmetry": 0.19, "Vzz_axis": "at 89° to its shortest bond (to Ga)"}, "Au2": {"isomer_shift_mm_per_s": null, "quadrupole_splitting_mm_per_s": -1.48, "Vzz_1e21_V_per_m2": -12.7, "asymmetry": 0.78, "Vzz_axis": "along b"}, "Au3": {"isomer_shift_mm_per_s": null, "quadrupole_splitting_mm_per_s": 3.16, "Vzz_1e21_V_per_m2": 26.7, "asymmetry": 0.86, "Vzz_axis": "at 77° to its shortest bond (to Ga)"}, "Au4": {"isomer_shift_mm_per_s": null, "quadrupole_splitting_mm_per_s": 1.18, "Vzz_1e21_V_per_m2": 10.4, "asymmetry": 0.69, "Vzz_axis": "along c"}}}, "ground_state": {"method": "r²SCAN", "program": "dft", "energy_above_hull_meV_per_atom": 23, "magnetic_order": "none"}, "notes_on_the_results": {"notes": ["The parameters are for atoms at rest. Velocities are for the γ ray of 77.3 keV. The splitting has the sign of eQVzz, for the ground level's tabulated quadrupole moment Q of +547 mb (Stone, IAEA, INDC(NDS)-0833, 2021). A site's number counts its element's sites in the structure's order.", "At Au1 the isomer shift comes out as +4.81 mm/s.", "At Au2 the isomer shift comes out as +4.02 mm/s.", "At Au3 the isomer shift comes out as +4.51 mm/s.", "At Au4 the isomer shift comes out as +1.98 mm/s.", "By Löwdin's projections in the DFT code, Au1's d orbitals hold 9.63 electrons, and dxy + dx²−y² − (dxz + dyz)/2 − dz² is −0.01, with z along the axis of Vzz; Au2's d orbitals hold 9.58 electrons, and dxy + dx²−y² − (dxz + dyz)/2 − dz² is +0.02, with z along the axis of Vzz; Au3's d orbitals hold 9.62 electrons, and dxy + dx²−y² − (dxz + dyz)/2 − dz² is −0.03, with z along the axis of Vzz. These counts move charge from anions to cations, so they compare only between sites with like neighbours, and to about 0.03 electron. A positive imbalance makes Vzz more positive, but uneven p orbitals, which aren't counted, often outweigh it.", "The isomer shift is against a source in Pt, from the density at the nucleus by a straight line that is fitted to the measured shifts of 12 sites. It misses those by nearly a fifth of their range, so the shift isn't given as a value."]}, "run_times": {"this_property": ["r²SCAN single point with electric field gradients (14 atoms, 675 k-points): 1.9 min on 16 vCPUs (Intel Xeon).", "r²SCAN single point with electric field gradients on a coarser k-mesh as a check (14 atoms, 324 k-points): 93 s on 4 vCPUs (Intel Xeon).", "r²SCAN single point (14 atoms, 324 k-points): 28 s on 16 vCPUs (AMD EPYC).", "Together these used 45 vCPU-minutes."]}}